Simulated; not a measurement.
{"formula": "CsAg5Te3", "space_group": "P4_2/mnm", "property": "relaxed structure and ground state", "method": {"name": "optB88-vdW", "program": "VASP 6.6.1", "in_general": "The crystal is relaxed with density functional theory in VASP, a plane-wave PAW code, using optB88-vdW, a nonlocal van der Waals functional, with spin. DFT starts from a learned potential's guess (PET-MAD or PET-OMat) where that lies near the starting structure, and from the starting structure too where the guess goes far. A few collinear magnetic orders are tried wherever a moment survives, and the relaxation keeps the starting symmetry unless such an order lowers it. All this is at 0 K, for perfectly ordered crystals, without zero-point energy, spin–orbit coupling or a Hubbard U. VASP gives the energies, forces and stresses, and our own optimiser moves the atoms and the cell, with the stress corrected for the finite cutoff."}, "structure": {"cell": {"a": 14.74, "c": 4.605}, "sites": [["Cs", "4f", 0.1129, 0.1129, 0], ["Ag", "4g", 0.1773, 0.8227, 0], ["Ag", "8i", 0.0155, 0.3975, 0], ["Ag", "8i", 0.2129, 0.4169, 0], ["Te", "4f", 0.4022, 0.4022, 0], ["Te", "8i", 0.1763, 0.6168, 0]], "relaxed_in": "optB88-vdW", "starting_structure": "a measured one from the Crystallography Open Database", "before_relaxation": {"space_group": "P4_2/mnm", "cell": {"a": 14.672, "c": 4.601}, "sites": [["Cs", "4f", 0.1133, 0.1133, 0], ["Ag", "4g", 0.1762, 0.8238, 0], ["Ag", "8i", 0.0177, 0.3955, 0], ["Ag", "8i", 0.2142, 0.4184, 0], ["Te", "4f", 0.4003, 0.4003, 0], ["Te", "8i", 0.1721, 0.6154, 0]]}}, "values": {"volume_Å3_per_atom": 27.79, "density_g_per_cm3": 7.0, "formation_energy_eV_per_atom": -0.288, "band_gap_eV": 0.0, "magnetic_order": "none"}, "measured": ["Measured at an unlisted temperature: a = 14.672 Å and c = 4.601 Å (Li et al., Journal of Alloys and Compounds, 1995; COD 1509919). The relaxed volume is 1.0% larger. In the measured cell, the relaxed fractional coordinates put every atom within 0.07 Å of its measured place."], "notes_on_the_results": {"notes": ["Relaxed CsAg₅Te₃: space group P4_2/mnm, 36 atoms in the primitive cell, 27.79 Å³ per atom, 7.00 g/cm³", "Neighbours: Cs has 8 Te at 3.87 Å [CsTe₈ cube]. Ag1 has 4 Te (2 at 2.84 and 2 at 3.04 Å) and 4 Ag at 3.14 Å [AgTe₄ tetrahedron, angles 91 to 114°]. Ag2 has 3 Te (1 at 2.83 and 2 at 2.95 Å) and 8 Ag at 2.92 to 3.17 Å. Ag3 has 4 Te (1 at 2.80, 1 at 3.00 and 2 at 3.03 Å) and 5 Ag (1 at 2.92, 2 at 3.14 and 2 at 3.17 Å) [AgTe₄ tetrahedron, angles 99 to 116°]. Te1 has 4 Ag (2 at 2.80 and 2 at 2.84 Å) and 4 Cs at 3.87 Å [TeAg₄Cs₄ square antiprism]. Te2 has 7 Ag at 2.83 to 3.04 Å and 2 Cs at 3.87 Å.", "Formation energy: −0.288 eV per atom, from bcc Cs (space group Im-3m), fcc Ag (space group Fm-3m) and trigonal Te (space group P3_121).", "Magnetism: no moments. No lower state came from starting with parallel spins.", "Band gap (optB88-vdW): none, or under 0.05 eV, as the valence and conduction bands touch or nearly do. They are at most 0.01 eV apart, and the search goes no further. The density of states at the Fermi level, averaged over about 0.1 eV, is 0.02 per eV per atom."]}, "run_times": {"this_calculation": ["The learned potential PET-MAD, first guess at the structure, which DFT may not use (36 atoms): 12 s on 4 vCPUs (AMD EPYC).", "VASP, optB88-vdW single point, 4 runs (36 atoms): from 4.9 min (6 k-points, spin-polarised, light settings) to 19 min (81 k-points) on 32 vCPUs, summing to 49 min.", "The learned potential PET-OMat, finite-difference Hessian to precondition DFT's relaxation (36 atoms): 11 s on 4 vCPUs (Intel Xeon).", "VASP, optB88-vdW relaxation (36 atoms, 20 k-points, 4 steps): 32 min on 32 vCPUs (AMD EPYC).", "VASP, optB88-vdW single point with band energies (36 atoms, 81 k-points, bands at 112 k-points): 85 min on 32 vCPUs (Intel Xeon).", "Together these used 88 vCPU-hours."]}}